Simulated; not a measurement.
{"formula": "BaTiO3", "space_group": "C2/c", "property": "electric field gradients and quadrupole couplings", "method": {"name": "r²SCAN", "program": "dft", "known_error": "In our tests on 74 crystals, 83 quadrupole couplings of various elements lay typically 10% from the measured ones, and within 25% four times in five, though small ones can be far off."}, "notes": ["The gradients are for atoms at rest. Vzz is the tensor's principal value of largest size. A coupling is the size of eQVzz/h, for the isotope's tabulated quadrupole moment Q (Stone, IAEA, INDC(NDS)-0833, 2021). A site's number counts its element's sites in the structure's order.", "The remaining notes are on the crystal's structure and ground state.", "The crystal lies 113 meV per atom above another structure of this formula, a measured one (COD 9016624) in space group R3m.", "In a wide-gap oxide of Ti, V, Nb, Ta, Mo or W, the gap in r²SCAN is typically 0 to 15% below the measured edge of absorption, by our tests."], "caution": "Some of these results are doubtful; see the notes after them.", "structure": {"cell": {"a": 10.982, "b": 10.933, "c": 6.082, "beta": 102.34}, "sites": [["Ba", "4e", 0, 0.098, 0.25], ["Ba", "4e", 0, 0.6803, 0.25], ["Ti", "8f", 0.2102, 0.4129, 0.2633], ["O", "8f", 0.1254, 0.1084, 0.6736], ["O", "8f", 0.1335, 0.2776, 0.1652], ["O", "8f", 0.1588, 0.4768, 0.5207]], "relaxed_in": "r²SCAN", "starting_structure": "a calculated one from the Alexandria database"}, "values": {"sites": {"Ba1": {"Vzz_1e21_V_per_m2": -10.7, "asymmetry": 1.0, "isotope": "137Ba", "quadrupole_coupling_size_MHz": 61.3, "highest_NQR_line_MHz": 35.4}, "Ba2": {"Vzz_1e21_V_per_m2": 10.8, "asymmetry": 0.89, "isotope": "137Ba", "quadrupole_coupling_size_MHz": 61.6, "highest_NQR_line_MHz": 34.6}, "Ti": {"Vzz_1e21_V_per_m2": -3.61, "asymmetry": 0.88, "Vzz_axis": "at 35° to its shortest bond (to O)", "isotope": "49Ti", "quadrupole_coupling_size_MHz": 21.6, "highest_NQR_line_MHz": 4.24}, "O1": {"Vzz_1e21_V_per_m2": 0.87, "asymmetry": 0.28, "isotope": "17O", "quadrupole_coupling_size_MHz": 0.537, "highest_NQR_line_MHz": 0.158}, "O2": {"Vzz_1e21_V_per_m2": 1.09, "asymmetry": 0.83, "isotope": "17O", "quadrupole_coupling_size_MHz": 0.675, "highest_NQR_line_MHz": 0.184}, "O3": {"Vzz_1e21_V_per_m2": 1.01, "asymmetry": 0.87, "isotope": "17O", "quadrupole_coupling_size_MHz": 0.623, "highest_NQR_line_MHz": 0.168}}}, "ground_state": {"method": "r²SCAN", "program": "dft", "energy_above_hull_meV_per_atom": 113, "magnetic_order": "none"}, "notes_on_the_results": {"notes": ["Where the asymmetry is near 1, Vzz's sign and axis say little."]}, "run_times": {"this_property": ["r²SCAN single point with electric field gradients (20 atoms, 120 k-points): 13 s on 16 vCPUs (AMD EPYC)."]}}